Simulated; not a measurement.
{"formula": "RbK2TiBr6", "space_group": "P1", "property": "orbital make-up of the electronic states", "method": {"name": "r²SCAN+U+rVV10 (U = 1.4 eV on Ti), with Löwdin's projections of the states", "program": "our DFT code", "known_error": "In our tests on eleven compounds of Cr to Ni, VASP's U, which acts on other orbitals than our DFT code's, gave the d states 1 to 9 points more of the valence edge, in one made the lowest empty state another band's, and moved the d states' centre up by up to 0.4 eV and the anion's p down by up to 0.6 in the five where those were compared, while another choice of orbitals often changes a share by 10 to 60% of itself."}, "notes": ["Our DFT code projects the states on free atoms' orbitals, made orthogonal by Löwdin's method, and our own script averages over energy, so counts and shares are approximate.", "A shell's centre is the mean energy of the middle 80% of its filled states, over all its element's atoms, and its marks are the means around their 10% and 90% points. Its count includes its share of the bonds, so a formally empty shell has one too.", "Energies are from the valence-band top, and states are counted down to −17 eV. A shell may have gaps between its marks, so its centre is a mean and needn't be a level. Weight in a distant band can pull a mark far out, and the centre too.", "The U lowers the filled states of the shell that it acts on and raises the empty ones, so these figures depend on its size.", "The shares of the highest filled and the lowest empty state are means over any states that are degenerate with them. Those within 0.3 eV can differ, since a flatter band nearby can outweigh that state.", "The rest of the states lies in shells that aren't named, such as most elements' outer s, or in no orbital, as between the atoms. Most metals' empty p shells aren't projected on, so their neighbours' counts and shares take in part of that weight.", "These states are calculated without spin–orbit coupling, which would split Br 4p and Rb 4p.", "The remaining notes are on the crystal's structure and ground state.", "In our tests on five chlorides and bromides, the gap in r²SCAN with a U was up to 1.5 eV too narrow.", "r²SCAN+U+rVV10 can choose the wrong magnetic order, or give one to a crystal that really has none.", "A U can give moments to a compound with one d electron that really has none, as it does the metal SrVO₃, and VO₂, whose ions really pair.", "With a U, an order of the d orbitals can distort a crystal far more than it really does."], "caution": "The crystal's structure or ground state is in some doubt; see the notes after the results.", "structure": {"cell": {"a": 7.911, "b": 7.916, "c": 7.995, "alpha": 90.14, "beta": 119.59, "gamma": 119.63}, "sites": [["Rb", "1a", 0, 0, 0], ["K", "1a", 0.5568, 0.2786, 0.8358], ["K", "1a", 0.5829, 0.7932, 0.3746], ["Ti", "1a", 0.9847, 0.4922, 0.4753], ["Br", "1a", 0.0782, 0.3932, 0.2373], ["Br", "1a", 0.0914, 0.2768, 0.6979], ["Br", "1a", 0.4239, 0.8185, 0.6959], ["Br", "1a", 0.5513, 0.1622, 0.2373], ["Br", "1a", 0.8484, 0.6875, 0.2383], ["Br", "1a", 0.8817, 0.6054, 0.6979]], "relaxed_in": "r²SCAN+U+rVV10 (U = 1.4 eV on Ti)", "starting_structure": "a calculated one from the Alexandria database"}, "values": {"filled_shells": {"Rb 4p": {"electrons_per_atom": 6.0, "centre_eV": -10.12, "lower_mark_eV": -10.2, "upper_mark_eV": -10.1}, "K 3p": {"electrons_per_atom": 6.0, "centre_eV": -12.95, "lower_mark_eV": -13.0, "upper_mark_eV": -12.9}, "Ti 3d": {"electrons_per_atom": 2.4, "centre_eV": -2.04, "lower_mark_eV": null, "upper_mark_eV": 0.0}, "Br 4p": {"electrons_per_atom": 5.6, "centre_eV": -2.13, "lower_mark_eV": -3.2, "upper_mark_eV": -1.2}}, "shares_within_0.3_eV_of_the_valence_band_top_percent": {"Ti 3d": 73, "Br 4p": 25, "the rest": 2}, "shares_within_0.3_eV_of_the_conduction_band_bottom_percent": {"Ti 3d": 87, "Br 4p": 10, "the rest": 3}, "shares_of_the_highest_filled_state_percent": {"Ti 3d": 72, "Br 4p": 27, "the rest": 1}, "shares_of_the_lowest_empty_state_percent": {"Ti 3d": 86, "Br 4p": 11, "the rest": 3}, "other_spins_edge_below_the_valence_band_top_eV": 1.11, "other_spins_edge_above_the_conduction_band_bottom_eV": 0.67, "top_and_bottom_have_opposite_spins": false}, "ground_state": {"method": "r²SCAN+U+rVV10", "program": "our DFT code", "energy_above_hull_meV_per_atom": 50, "magnetic_order": "ferromagnetic", "kind_of_order_is_decided_in_this_method": false}, "notes_on_the_results": {"notes": ["Part of Ti 3d lies far down, among the s bands, which pull its lower mark down to −5.0 eV, so that isn't given as a value.", "The highest energy at which Rb 4p holds most of the states is −10.08 eV, and the next band begins 6.00 eV above that. The highest energy at which K 3p holds most of the states is −12.83 eV, and the next band begins 2.65 eV above that.", "The remaining notes are on the crystal's structure and ground state.", "The crystal's structure is within 0.1 Å of space group R3.", "The crystal's relaxation began in space group R3 with 10 atoms in the primitive cell, and didn't keep that symmetry.", "The magnetic order is undecided, since the lowest states are too close to rank with confidence. The spins lie 7.9 Å or more apart and hardly couple, so they would be paramagnetic at all but the lowest temperatures.", "The electrons with a U may settle in several states, and this is the lowest that a search found in this cell."]}, "run_times": {"this_property": ["Our DFT code, r²SCAN+U+rVV10 single point with density of states (10 atoms, 80 k-points, 810-point k-mesh for the density of states, spin-polarised): 5.4 min on 16 vCPUs (Intel Xeon)."]}}